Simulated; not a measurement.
{"formula": "Zr3Ni6Si5", "space_group": "Pmmn", "property": "electric field gradients and quadrupole couplings", "method": {"name": "r²SCAN", "program": "our DFT code", "known_error": "In our tests on 74 crystals, 83 quadrupole couplings of various elements lay typically 10% from the measured ones, and within 25% four times in five, though small ones can be far off."}, "notes": ["The gradients are for atoms at rest. Vzz is the tensor's principal value of largest size. A coupling is the size of eQVzz/h, for the isotope's tabulated quadrupole moment Q (Stone, IAEA, INDC(NDS)-0833, 2021). A site's number counts its element's sites in the structure's order.", "The gradient at Ni1, Ni2, Ni3 and Ni4 is less sure than the known error says. In our repeats of gradients over 0.3 × 10²¹ V/m² that passed our other checks, our DFT code's and VASP's sizes differed by over a quarter at 17 of 48 sites of Ni and 12 of 44 of Ir, against 4% of all others."], "caution": "Some of these results are doubtful; see the notes after them.", "values": {"sites": {"Zr1": {"Vzz_1e21_V_per_m2": -3.54, "asymmetry": 0.61, "isotope": "91Zr", "quadrupole_coupling_size_MHz": 15.1, "highest_NQR_line_MHz": 4.26}, "Zr2": {"Vzz_1e21_V_per_m2": -3.06, "asymmetry": 0.86, "isotope": "91Zr", "quadrupole_coupling_size_MHz": 13.0, "highest_NQR_line_MHz": 3.52}, "Ni1": {"Vzz_1e21_V_per_m2": -1.94, "asymmetry": 0.74, "Vzz_axis": "along b", "isotope": "61Ni", "quadrupole_coupling_size_MHz": 7.62, "highest_NQR_line_MHz": 4.14}, "Ni2": {"Vzz_1e21_V_per_m2": 1.65, "asymmetry": 0.16, "Vzz_axis": "along c", "isotope": "61Ni", "quadrupole_coupling_size_MHz": 6.47, "highest_NQR_line_MHz": 3.25}, "Ni3": {"Vzz_1e21_V_per_m2": -1.24, "asymmetry": 0.54, "Vzz_axis": "along a", "isotope": "61Ni", "quadrupole_coupling_size_MHz": 4.87, "highest_NQR_line_MHz": 2.55}, "Ni4": {"Vzz_1e21_V_per_m2": -1.87, "asymmetry": 0.91, "Vzz_axis": "at 56° to its shortest bond (to Si)", "isotope": "61Ni", "quadrupole_coupling_size_MHz": 7.34, "highest_NQR_line_MHz": 4.14}, "Si1": {"Vzz_1e21_V_per_m2": 4.12, "asymmetry": 0.14}, "Si2": {"Vzz_1e21_V_per_m2": 3.67, "asymmetry": 0.7}, "Si3": {"Vzz_1e21_V_per_m2": 1.65, "asymmetry": 0.44}}}, "structure": {"origin_choice": 2, "cell": {"a": 3.8, "b": 11.561, "c": 8.574}, "sites": [["Zr", "2a", 0.25, 0.25, 0.2492], ["Zr", "4e", 0.25, 0.5715, 0.2594], ["Ni", "2b", 0.25, 0.75, 0.0358], ["Ni", "2b", 0.25, 0.75, 0.4878], ["Ni", "4e", 0.25, 0.0908, 0.5048], ["Ni", "4e", 0.25, 0.5605, 0.9144], ["Si", "2a", 0.25, 0.25, 0.6789], ["Si", "4e", 0.25, 0.1339, 0.965], ["Si", "4e", 0.25, 0.5867, 0.6443]], "relaxed_in": "r²SCAN", "starting_structure": "a calculated one from the Alexandria database"}, "ground_state": {"method": "r²SCAN", "program": "our DFT code", "energy_above_hull_meV_per_atom": 25, "magnetic_order": "none"}, "notes_on_the_results": {"notes": ["By Löwdin's projections, Ni1's d orbitals hold 8.90 electrons, and dxy + dx²−y² − (dxz + dyz)/2 − dz² is +0.10, with z along the axis of Vzz; Ni2's d orbitals hold 8.88 electrons, and dxy + dx²−y² − (dxz + dyz)/2 − dz² is +0.07, with z along the axis of Vzz; Ni4's d orbitals hold 8.87 electrons, and dxy + dx²−y² − (dxz + dyz)/2 − dz² is +0.03, with z along the axis of Vzz. These counts move charge from anions to cations, so they compare only between sites with like neighbours, and to about 0.03 electron. A positive imbalance makes Vzz more positive, but uneven p orbitals, which aren't counted, often outweigh it.", "At Zr1, Zr2, Si1, Si2 and Si3, a coarser mesh of k-points may change the gradient by up to a quarter, or by 0.04 × 10²¹ V/m² where it is small.", "Where the asymmetry is near 1, Vzz's sign and axis say little."]}, "run_times": {"this_property": ["Our DFT code, r²SCAN single point with electric field gradients, 2 runs (28 atoms): 13 s (144 k-points) and 19 s (280 k-points) on 16 vCPUs (AMD EPYC).", "Our DFT code, r²SCAN single point (28 atoms, 216 k-points): 30 s on 16 vCPUs (AMD EPYC).", "Together these used 17 vCPU-minutes."]}}